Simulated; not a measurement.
{"formula": "Pb3SnTe4", "space_group": "P4/mmm", "property": "refractive index and optical absorption", "method": {"name": "r²SCAN+rVV10 by independent particles, moved to HSE06's gap, without excitons, local fields, phonons or spin–orbit coupling", "program": "dft", "known_error": "In our test on PbTe, whose gap spin–orbit coupling nearly closes, this method falsely made it a solar cell of 28% efficiency."}, "notes": ["The onsets share the error of HSE06's gap. In our tests on 56 compounds of Tl, Pb or Bi, HSE06 without spin–orbit coupling missed the measured gap by 0.5 eV on average, and was usually too wide.", "The remaining notes are on the crystal's structure and ground state.", "Without spin–orbit coupling, the gap in r²SCAN+rVV10 of a compound of Pb, Bi or Po can be far wider than the real one, as it is in PbTe and Bi₂Te₃.", "With spin–orbit coupling a gap in r²SCAN+rVV10 is usually too narrow, so it needn't be nearer the real one than the gap without."], "caution": "Some of these results are doubtful; see the notes after them.", "values": {"refractive_index_at_long_wavelengths": 5.13, "electronic_permittivity": 26.3, "refractive_index_at_589_nm": 6.93, "refractive_index_at_589_nm_by_polarisation": {"across c": 6.55, "along c": 7.65}, "birefringence_at_long_wavelengths": 0.03, "birefringence_at_589_nm": 1.099, "abbe_number": null, "onset_of_direct_absorption_at_1_per_μm_eV": 0.93, "onset_above_band_gap_eV": 0.28, "onset_of_direct_absorption_at_10_per_μm_eV": 1.31, "direct_absorption_at_589_nm_per_μm": 89, "efficiency_of_an_ideal_solar_cell_0.5_μm_thick_by_direct_absorption_percent": 18.3}, "measured": ["Measured on Sn0.25Pb0.75Te (alloy, Fm-3m): electronic permittivity 38 (film, 300 K, infrared reflectivity)."], "structure": {"cell": {"a": 4.563, "c": 12.904}, "sites": [["Pb", "1a", 0, 0, 0], ["Pb", "2h", 0.5, 0.5, 0.2508], ["Sn", "1b", 0, 0, 0.5], ["Te", "1c", 0.5, 0.5, 0], ["Te", "1d", 0.5, 0.5, 0.5], ["Te", "2g", 0, 0, 0.2534]], "relaxed_in": "r²SCAN+rVV10", "starting_structure": "a calculated one from the Materials Project"}, "ground_state": {"method": "r²SCAN+rVV10", "program": "dft", "energy_above_hull_meV_per_atom": 5, "magnetic_order": "none"}, "notes_on_the_results": {"notes": ["Spin–orbit coupling takes much of HSE06's gap, so this spectrum, which lacks it, may be far from the real one.", "Every transition is moved up by 0.14 eV, which makes the least direct gap 0.65 eV, as in HSE06. That is also its band gap.", "The transition across r²SCAN+rVV10's least direct gap, at X, is allowed: its Kane energy 2|p|²/m is 1.17 eV, as a mean over polarisations (0.84 across c and 1.8 along c). That is summed over the 2 transitions within about 0.03 eV of the lowest.", "The polarisations' onsets lie close together: their spread, from where one reaches 1 per μm to where all do, is 0.01 eV.", "Up to 8 eV, the mean ε₂, smoothed, has peaks of 61 at 2.2 eV and 5.2 at 7.2 eV.", "Light of 589 nm lies above the direct gap, so the index there is the real part of a complex one, which we haven't tested and which can change fast with the wavelength. The mean index doesn't rise from 656 nm to 486, where it is 7.04 and 4.21, so it has no Abbe number.", "Sunlight (AM1.5G) offers 61.1 mA/cm² above the band gap of 0.65 eV, of which a film 500 nm thick on a mirror, with no reflection at its front, absorbs 53.1. With only the radiative loss of a perfect absorber with that gap, a film's efficiency would be 18.3%.", "Spin–orbit coupling, which is left out, leaves little or no band gap, and may move the onsets too. A solar cell's efficiency could be far from this one."]}, "run_times": {"this_property": ["HSE06 single point with band energies (8 atoms, 72 k-points, bands at 2 k-points): 30 s on 16 vCPUs (AMD EPYC).", "r²SCAN+rVV10 single point with independent-particle optics, 2 runs (8 atoms, 128 k-points): 18 s (1 k-point for the optics, 14 empty bands) and 3.8 min (47 empty bands) on 4 vCPUs (AMD EPYC).", "Together these used 24 vCPU-minutes."]}}